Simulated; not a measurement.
{"formula": "Ba3Ag2Ga4", "space_group": "C2/m", "property": "relaxed structure and formation energy", "method": {"name": "r²SCAN", "program": "dft", "known_error": "On alloys and other crystals with few anions or none in our tests, it missed measured formation enthalpies by 0.05 eV per atom and volumes by 1.5% on average. Its competing phases and elements may have used any of our builds. Put on one zero, their energies agreed within 0.13 meV per atom in nine of ten, but about one magnetic run in fifty ended in another state."}, "notes": ["A learned potential took the relaxation's first steps, and DFT finished it. No distortion of lower symmetry was looked for, except any that an order of spins or orbitals brings, so the crystal may be unstable against one.", "The hull is built from a list of measured and predicted phases of these elements, in the same method. Most of those were relaxed by a learned potential and then loosely by DFT, which in a few left the potential's cell as it was.", "In our tests the cohesive energies of 22 transition metals missed by 0.4 eV per atom on average, and a compound carries its elements' errors in proportion.", "The states at the Fermi level are averaged over about 0.1 eV.", "A label such as Ba1 counts that element's sites, in the structure's order.", "The formation energy is relative to bcc Ba, fcc Ag and α-Ga.", "Our list of phases has no other structure of this formula, so none was compared."], "caution": "Some of these results are doubtful; see the notes after them.", "structure": {"cell": {"a": 12.305, "b": 4.455, "c": 9.624, "beta": 99.08}, "sites": [["Ba", "2a", 0, 0, 0], ["Ba", "4i", 0.3887, 0, 0.6101], ["Ag", "4i", 0.3148, 0, 0.2028], ["Ga", "4i", 0.1161, 0, 0.6755], ["Ga", "4i", 0.2805, 0, 0.9189]], "relaxed_in": "r²SCAN", "before_relaxation": {"source": "a calculated one from the Alexandria database", "space_group": "C2/m", "cell": {"a": 12.315, "b": 4.536, "c": 9.635, "beta": 100.21}, "sites": [["Ba", "2a", 0, 0, 0], ["Ba", "4i", 0.3872, 0, 0.6126], ["Ag", "4i", 0.3158, 0, 0.2089], ["Ga", "4i", 0.1122, 0, 0.67], ["Ga", "4i", 0.2801, 0, 0.92]]}}, "values": {"formation_energy_eV_per_atom": -0.366, "energy_above_hull_meV_per_atom": 115, "cohesive_energy_eV_per_atom": 2.95, "band_gap_eV": 0.0, "states_at_fermi_level_per_eV_per_atom": 0.5, "unenhanced_sommerfeld_coefficient_mJ_per_K2_per_mol_of_atoms": 1.18, "density_g_per_cm3": 5.78, "volume_Å3_per_atom": 28.94, "magnetic_order": "antiferromagnetic", "kind_of_order_is_decided_in_this_method": true, "net_moment_μB_per_formula_unit": 0.0, "dimensions_of_bonding": 3, "is_polar": false, "nearest_neighbours_Å": {"Ag–Ga": 2.6, "Ba–Ga": 3.44}, "neighbours": {"Ba1": "8 Ga (4 at 3.49, 2 at 3.63 and 2 at 3.66 Å), 6 Ag (4 at 3.92 and 2 at 4.05 Å) and 6 Ba (4 at 4.39 and 2 at 4.45 Å)", "Ba2": "6 Ga at 3.44 to 3.55 Å, 7 Ba (1 at 3.72 and 6 at 4.34 to 4.45 Å) and 4 Ag (1 at 3.81, 1 at 3.88 and 2 at 3.99 Å)", "Ag": "5 Ga (2 at 2.60 and 3 at 2.70 Å) and 7 Ba at 3.81 to 4.05 Å", "Ga1": "2 Ag at 2.60 Å, 1 Ga at 2.84 Å and 6 Ba at 3.51 to 3.63 Å", "Ga2": "3 Ag at 2.70 Å, 3 Ga (1 at 2.84 and 2 at 2.89 Å) and 4 Ba (1 at 3.44, 2 at 3.49 and 1 at 3.66 Å)"}, "lowest_mixture_of_other_formulas": [{"formula": "BaGa2", "space_group": "P6/mmm", "share_of_atoms": 0.667, "formation_energy_eV_per_atom": -0.577, "structure_is_from": "the Materials Project"}, {"formula": "BaAg2", "space_group": "P6/mmm", "share_of_atoms": 0.333, "formation_energy_eV_per_atom": -0.291, "structure_is_from": "the Materials Project"}], "energy_above_that_mixture_meV_per_atom": 115}, "notes_on_the_results": {"notes": ["The BaAg₂ in the mixture lies 7 meV per atom below a measured form, which is in space group Imma (COD 2009180).", "Only some starts reach its moments, and DFT often gives such a metal moments that the real one lacks, so this one's may not be real."]}, "run_times": {"relaxation_and_ground_state": ["The learned potential PET-MAD, first guess at the structure, which DFT may not use (9 atoms): 12 s on 4 vCPUs (Intel Xeon).", "r²SCAN single point, 4 runs (9 atoms): from 16 s (162 k-points, light settings) to 56 s (50 k-points, spin-polarised) on 4 vCPUs (Intel Xeon), summing to 1.8 min.", "r²SCAN single point, 9 runs: from 10 s (9 atoms, 144 k-points, spin-polarised, light settings) to 2.5 min (18 atoms, 90 k-points, spin-polarised, light settings) on 16 vCPUs (Intel Xeon), summing to 6.5 min.", "r²SCAN relaxation, 3 runs (9 atoms, 5 steps): from 16 s (162 k-points) to 1.7 min (384 k-points, spin-polarised) on 16 vCPUs (Intel Xeon), summing to 2.5 min.", "r²SCAN single point with band energies (9 atoms, 384 k-points, bands at 252 k-points, spin-polarised): 2.0 min on 16 vCPUs (Intel Xeon).", "Together these used 3.1 vCPU-hours."]}}